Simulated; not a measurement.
{"formula": "Sc2ZrN", "space_group": "Immm", "property": "relaxed structure and formation energy", "method": {"name": "r²SCAN", "program": "dft", "known_error": "On compounds other than oxides and halides in our tests, it missed measured formation enthalpies by 0.06 eV per atom and volumes by 1.6% on average. Its competing phases and elements may have used any of our builds. Put on one zero, their energies agreed within 0.13 meV per atom in nine of ten, but about one magnetic run in fifty ended in another state."}, "notes": ["A learned potential took the relaxation's first steps, and DFT finished it. No distortion of lower symmetry was looked for, except any that an order of spins or orbitals brings, so the crystal may be unstable against one.", "The hull is built from a list of measured and predicted phases of these elements, in the same method. Most of those were relaxed by a learned potential and then loosely by DFT, which in a few left the potential's cell as it was.", "In our tests the cohesive energies of 22 transition metals missed by 0.4 eV per atom on average, and a compound carries its elements' errors in proportion.", "The states at the Fermi level are averaged over about 0.1 eV.", "The formation energy is relative to hcp Sc (ferromagnetic in r²SCAN, unlike the real metal; the moments lower that metal by about 40 meV per Sc atom), ω-Zr (lower in r²SCAN than its usual form) and N₂ molecules.", "Our list of phases has no other structure of this formula, so none was compared."], "caution": "Some of these results are doubtful; see the notes after them.", "values": {"formation_energy_eV_per_atom": -1.0, "energy_above_hull_meV_per_atom": 106, "cohesive_energy_eV_per_atom": 5.63, "band_gap_eV": 0.0, "states_at_fermi_level_per_eV_per_atom": 0.77, "unenhanced_sommerfeld_coefficient_mJ_per_K2_per_mol_of_atoms": 1.82, "density_g_per_cm3": 4.41, "volume_Å3_per_atom": 18.36, "magnetic_order": "none", "dimensions_of_bonding": 3, "is_polar": false, "nearest_neighbours_Å": {"Sc–N": 2.24, "Zr–N": 2.24}, "neighbours": {"Sc": "2 N at 2.24 Å (94° apart), 7 Sc (1 at 3.04, 2 at 3.28 and 4 at 3.40 Å) and 5 Zr (4 at 3.16 and 1 at 3.48 Å)", "Zr": "2 N at 2.24 Å (180° apart), 10 Sc (8 at 3.16 and 2 at 3.48 Å) and 2 Zr at 3.28 Å", "N": "4 Sc at 2.24 Å and 2 Zr at 2.24 Å [NSc₄Zr₂ octahedron, angles 86 to 94°]"}, "lowest_mixture_of_other_formulas": [{"formula": "Sc6N5", "space_group": "C2/m", "share_of_atoms": 0.55, "formation_energy_eV_per_atom": -2.002, "structure_is_from": "Alexandria"}, {"formula": "ScZr8", "space_group": "P6/mmm", "share_of_atoms": 0.281, "formation_energy_eV_per_atom": -0.02, "structure_is_by_analogy": true}, {"formula": "Sc", "share_of_atoms": 0.169}], "energy_above_that_mixture_meV_per_atom": 106}, "structure": {"cell": {"a": 3.282, "b": 4.475, "c": 9.999}, "sites": [["Sc", "4i", 0, 0, 0.3481], ["Zr", "2a", 0, 0, 0], ["N", "2d", 0.5, 0, 0.5]], "relaxed_in": "r²SCAN", "before_relaxation": {"source": "a calculated one from the Alexandria database", "space_group": "Immm", "cell": {"a": 3.275, "b": 4.51, "c": 9.983}, "sites": [["Sc", "4i", 0, 0, 0.347], ["Zr", "2a", 0, 0, 0], ["N", "2d", 0.5, 0, 0.5]]}}, "notes_on_the_results": {"notes": ["In a separate calculation of its elastic constants at 0 K, a strain lowered the structure's energy, so it came out mechanically unstable. These values are for it undistorted.", "No lower state came from starting with parallel or opposed spins."]}, "run_times": {"relaxation_and_ground_state": ["The learned potential PET-MAD, first guess at the structure, which DFT may not use (4 atoms): 12 s on 4 vCPUs (AMD EPYC).", "r²SCAN single point, 11 runs: from 5 s (4 atoms, 576 k-points, light settings) to 25 s (8 atoms, 240 k-points, spin-polarised, light settings) on 4 vCPUs, summing to 2.3 min.", "r²SCAN relaxation (4 atoms, 540 k-points, 5 steps): 3 s on one H100 GPU.", "r²SCAN relaxation (4 atoms, 3,000 k-points, 5 steps): 10 s on 16 vCPUs (AMD EPYC).", "r²SCAN single point with band energies (4 atoms, 576 k-points, bands at 478 k-points): 8 s on 4 vCPUs (AMD EPYC).", "Together these used 13 vCPU-minutes and 3 s of an H100."]}}